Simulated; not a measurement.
{"formula": "LaYPd4Sn2", "space_group": "P-6m2", "property": "optical response and colour of a metal", "method": {"name": "r²SCAN", "program": "dft", "known_error": "In our tests on 21 metals, its reflectance near 633 nm missed the measured one by 4 percentage points in the median, but by 19 to 28 in copper, TiN and AuAl₂, and in an earlier test by 38 in VN."}, "notes": ["The spectrum is that of independent particles, without local fields or spin–orbit coupling. The free electrons' damping isn't calculated, but taken as 0.1 eV. The transitions between bands are smeared by 0.1 eV, and their lifetimes, which would smooth peaks and dips, are left out.", "A reflectance is a flat surface's at normal incidence, and the colour is that of its mirror reflection in daylight. They and ε are means over polarisations. The film is free-standing and has that mean ε, and the sunlight is AM1.5G. The sphere is far smaller than the wavelength, and a value for a range is a mean over photon energy. The dip is the lowest clear local minimum from 390 to 750 nm, and its place is only rough.", "r²SCAN misplaces the f levels of La, so the transitions from or to them are unreliable.", "The lowest plasmon is taken as the first energy at which ε₁ rises through zero with an ε₂ under 2, or under 5 if that zero is sharp. The strongest peak of energy loss can lie far higher. Over 8 eV ε₁ often grazes zero, so the plasmon can be many eV wide, and another zero could have counted. Its energy hasn't been tested against measurement."], "values": {"unscreened_plasma_energy_of_free_electrons_eV": 4.78, "least_unscreened_plasma_energy_over_polarisations_eV": 3.36, "polarisation_of_plasmon_and_onset": "across c", "lowest_plasmon_eV": 12.47, "interband_onset_eV": null, "reflectance_percent": {"450 nm": 36, "550 nm": 28, "633 nm": 44, "650 nm": 51}, "permittivity_at_633_nm": {"ε1": -3.1, "ε2": 5.2}, "dip_in_reflectance": {"wavelength_nm": 540, "reflectance_percent": 28}, "interband_ε2": {"0.5 eV": 54, "0.75 eV": 31, "1 eV": 22, "1.25 eV": 13, "1.5 eV": 10, "2 eV": 4.7, "3 eV": 10, "5 eV": 8.3}, "plasmonic_quality_−ε1/ε2_at_633_nm": 0.6, "colour_CIELAB": {"L*": 63, "a*": 13, "b*": -4, "C*": 14}, "sunlight_absorbed_by_an_opaque_piece_percent": 42, "daylight_through_a_10_nm_film_percent": 55, "width_of_hyperbolic_range_eV": 0.0, "absorption_of_a_small_sphere_in_water_um2_per_um3": {"400 to 700 nm": 23, "700 to 1350 nm": 7.5}, "mean_interband_ε2_from_800_to_2500_nm": 23}, "structure": {"cell": {"a": 4.613, "c": 9.151}, "sites": [["La", "1a", 0, 0, 0], ["Y", "1d", "1/3", "2/3", 0.5], ["Pd", "2g", 0, 0, 0.338], ["Pd", "2h", "1/3", "2/3", 0.1773], ["Sn", "2i", "2/3", "1/3", 0.2668]], "relaxed_in": "r²SCAN", "starting_structure": "a calculated one from the Open Quantum Materials Database"}, "ground_state": {"method": "r²SCAN", "program": "dft", "energy_above_hull_meV_per_atom": 19, "magnetic_order": "none"}, "notes_on_the_results": {"notes": ["The free electrons' plasma energy is 4.78 eV (5.3 across c and 3.4 along c). The plasmon is given for light polarised across c, where the crystal conducts best. That polarisation's ε₁ first rises through zero at 2.00 eV, but with an ε₂ of 4.3 that is too damped to count as a plasmon. With such a loss a zero counts only if its width is under a fifth of its energy, and this one's width is 0.41 eV. The lowest zero that is sharp, or has little loss, is the plasmon at 12.47 eV.", "Up to 8 eV, the mean ε₂ of the transitions between bands has a local peak of 11 at 3.4 eV. For light polarised across c, the ε₂ of the transitions between bands is already over 1 at 0.3 eV, the lowest energy that is looked at, so no onset is given. A clear window, in which it stays under 1 just above the plasmon, is looked for only where the plasmon lies under 5 eV.", "At 633 nm, by axis, ε is −0.82 + 4.1i across c and −7.7 + 7.4i along c. Depending on the polarisation, it reflects 33% across c and 66% along c, a contrast of 32 points by the unrounded values.", "Between 0.5 and 5 eV, a small sphere of it in water absorbs with its most prominent peak at 1.87 eV, where its cross-section for each volume is 39 μm² per μm³ and ε is −3.1 + 3.8i for the polarisation that absorbs most. By 5 eV that cross-section has risen further, to 55. The sphere's plasmon needs ε₁ near −3.5 and a small ε₂.", "From 6.22 eV to 7.25 eV, ε₁ is negative for one polarisation and positive for another, and that is the widest of several such stretches. But to count as hyperbolic it has to be larger in size than ε₂ in both, and no such range is 0.05 eV wide. Within that stretch it comes nearest at 6.36 eV, where ε is −1.6 + 5.3i across c and 0.65 + 5.2i along c."]}, "run_times": {"this_property": ["r²SCAN single point with independent-particle optics (8 atoms, 500 k-points, 148 bands, k·p interpolation between the k-points): 1.9 min on 4 vCPUs (AMD EPYC)."]}}